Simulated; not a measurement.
{"formula": "Rb2U3S6", "space_group": "C2/m", "property": "magnetic ground state among collinear orders", "method": {"name": "r²SCAN+rVV10", "program": "dft", "known_error": "On compounds of Ce, Yb and the actinides in our tests, it told rightly whether a magnet has a net moment or is an antiferromagnet in 29 of 41, and gave moments to 30 of 43 that have no magnetic order. Its competing phases and elements may have used any of our builds. Put on one zero, their energies agreed within 0.13 meV per atom in nine of ten, but about one magnetic run in fifty ended in another state."}, "notes": ["The moments are spins alone, and a site's is that within a sphere whose radius is about 0.4 of its atom's shortest bond.", "A label such as U1 counts that element's sites, in the structure's order.", "The values with spin–orbit coupling rest on a further run, with no atom moved and the spins started along c. All the others leave it out. A small change in an actinide's spin doesn't show that the coupling matters little.", "The polarisation is averaged over about 0.1 eV.", "A partly filled 5f shell has several states in r²SCAN, and a calculation can end in one that is up to 0.1 eV per atom above the lowest, with another gap and another ranking of the magnetic orders.", "The moments on uranium are the spins alone, without the orbital moment, which opposes the spin and is usually as large or larger. The real moments on uranium, and their order, may be quite different, or they may vanish.", "r²SCAN+rVV10 can give a metal moments that are too large, or that the real one lacks, and can choose the wrong order."], "caution": "Some of these results are doubtful; see the notes after them.", "structure": {"cell": {"a": 7.083, "b": 12.329, "c": 8.064, "beta": 106.97}, "sites": [["Rb", "4g", 0, 0.1667, 0], ["U", "2c", 0, 0, 0.5], ["U", "4h", 0, 0.3341, 0.5], ["S", "4i", 0.2671, 0, 0.3093], ["S", "8j", 0.2298, 0.1676, 0.69]], "relaxed_in": "r²SCAN+rVV10", "starting_structure": "a calculated one from the Alexandria database"}, "values": {"magnetic_order": "ferromagnetic", "kind_of_order_is_decided_in_this_method": false, "net_moment_μB_per_formula_unit": 8.0, "magnetisation_T": 0.28, "site_moments_μB": {"U1": 2.36, "U2": 2.37, "S1": -0.05, "S2": -0.05}, "spin_polarisation_at_fermi_level_percent": 100, "whole_band_gap_of_the_insulating_spin_eV": 3.5, "with_spin_orbit": {"sizes_of_spin_moments_μB": {"U": 2.22}, "net_spin_moment_μB_per_formula_unit": 7.65}, "without_it_on_the_same_k_points": {"sizes_of_spin_moments_μB": {"U": 2.36}, "net_spin_moment_μB_per_formula_unit": 8.0}, "list_of_orders_from_another_structure_or_filling": [{"order": "parallel spins", "energy_meV_per_magnetic_atom": 0}, {"order": "spins opposed in none of the U2–U2 pairs at 4.03 Å, none of the U1–U2 pairs at 4.04 Å, none at 4.06 Å and all of the U1–U1 pairs at 8.15 Å", "energy_meV_per_magnetic_atom": 0.0}, {"order": "spins opposed in all of the U2–U2 pairs at 4.03 Å, half of the U1–U2 pairs at 4.04 Å, none at 4.06 Å and none of the U1–U1 pairs at 8.15 Å", "energy_meV_per_magnetic_atom": 4.3}]}, "ground_state": {"method": "r²SCAN+rVV10", "program": "dft", "energy_above_hull_meV_per_atom": 9}, "notes_on_the_results": {"notes": ["By their coarse meshes of k-points, the list's energies can be several meV off.", "The runs in the list of orders had another structure, spin state or filling of the orbitals than the ground state, so their energies don't measure the coupling of its spins.", "The magnetic order is undecided, since an order that lay near or below parallel spins in rougher runs has no final run on this structure. The values are for the lowest that has one.", "This is the lowest state found from 16 collinear starts. The list's distances and energies, per U, are from rougher runs with fewer k-points, on the structure to which parallel spins first relaxed. With the two compared states relaxed and with the full k-points, the best other state (spins opposed in none of the U2–U2 pairs at 4.03 Å, all of U1–U2 at 4.04 Å, none at 4.06 Å and all of U1–U1 at 8.15 Å) lies 49 meV per U higher. The list leaves out further states, from +5.2 up.", "Parallel spins gain 41 meV per U by a distortion that changes the crystal's symmetry, to which an opposed order led. Much of that gain may come from another filling of the f orbitals, and not from the atoms' moves.", "A distortion to a lower symmetry strains the crystal by up to 0.5% and shifts atoms by up to 0.01 Å, which is averaged out in the structure that is given. Before that averaging, U2 has 6 S at 2.77 to 2.81 Å; U1 has 6 S (2 at 2.76, 2 at 2.78 and 2 at 2.81 Å).", "Another order, which lay level with parallel spins in the rougher runs, has no final run on this state's structure. So their lead may be smaller.", "It is a half-metal, with its gap in the minority spin. r²SCAN puts the filled 5f levels of uranium too high and the empty ones too low, which can close a gap, and then makes its magnetic order and spin polarisation unreliable."]}}